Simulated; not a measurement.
{"material": "Nb₃Rh on InAlP₂(110)", "family": "metallic compounds on III–V and II–VI semiconductors", "design": {"semiconductor": "InAlP2", "face": "(110)", "contact": "Nb3Rh"}, "name": "Nb₃Rh on InAlP₂(110)", "semiconductor": "InAlP2", "semiconductor_face": "(110)", "contact": "Nb3Rh", "contact_structure": "relaxed from COD 1538197", "contact_space_group": "Pm-3n", "spin": "none, so any magnetic order is left out", "terminating_element": null, "segregated_element": null, "method": "Periodic cells of alternating semiconductor and contact, each with two interfaces and its own orientation of the contact, which takes the strain. The learned potential PET-MAD chose each cell's endings and arrangement. Our DFT code then relaxed all but the semiconductor's middle in r²SCAN (PAW, 480 eV). A barrier joins r²SCAN's Fermi level to the bulk's HSE06 band edges through the electrostatic potential in that middle, with spin–orbit coupling in the valence edge. It and the interface energy are means of the cell's two interfaces. The interface energy is against the bulk semiconductor and the strained contact, whose strain energy is the learned potential's, at the chemical potentials given, which are in the middle of any range that is left free, and against the pure element for any added atoms. That with no reservoir has each cell at the potentials that favour it least, of those that the two crystals allow with the difference between the two mixed elements held as given. A relaxation has settled once its forces are under 0.12 eV/Å and the next step promises under 0.03 eV, or once they are under 0.35 eV/Å and two steps have gained under 0.03 eV.", "check_against_measurements": {"summary": "This method failed its comparison with measurements on such contacts. Against 47 published barriers of cleanly laid contacts on III–V crystals, nearly all pure metals and two on an antimony-covered face, it was 0.30 eV off (root mean square), and 0.19 eV too low on average. The difference between two contacts on one crystal was 0.22 eV off, which is worse than the 0.17 eV of predicting none, though the difference between two semiconductors under one metal did beat that. These compounds, the ordered alloys and interface energies are unchecked. So these values are this method's, and aren't known to be a real contact's.", "properties": {}}, "notes": ["every interface is clean and at 0 K; the search lets the outer 3 to 4 Å of each crystal mix, which for a reactive metal can take up most or all of the contact, as that may be only 11 Å thick", "the search is short and can miss the lowest arrangement, and the barriers have no image lowering or band bending", "the k-mesh is shifted to leave out the zone's centre, so states at a band's very edge aren't sampled; a negative barrier means that the Fermi level lies in the band, and its size is rough", "VASP supplied the band edges' small steps from the k-mesh to the true extrema, and the spin–orbit shift", "the two mixed elements' chemical potentials differ as the energies of formation of InP and AlP do, or as nearly as the contact allows", "InAlP₂ is an ordered crystal, which stands for the alloy with equal parts"], "caution": "Some of these results are doubtful; see the notes after them.", "electron_barrier_eV": 0.81, "hole_barrier_eV": 1.42, "hse06_band_gap_eV": 2.23, "interface_energy_J_per_m2": 0.36, "interface_energy_with_no_reservoir_J_per_m2": 0.66, "values_are": "means over the cells", "cells_without_a_result": 0, "barrier_standard_error_eV": 0.14, "barrier_standard_error_is": "from the 0.14 eV by which such a contact's cells usually scatter", "chemical_potentials_against_the_elements_eV": {"In": -0.36, "Al": -1.1, "P": -0.36, "Nb": -0.21, "Rh": -0.63}, "cells": [{"contact_face": "(110)", "contact_strains_percent": [-4.2, -4.5], "area_angstrom2": 68.5, "formula": "Al18In19Nb41P40Rh16", "electron_barrier_eV": 0.81, "hole_barrier_eV": 1.42, "interface_energy_J_per_m2": 0.36, "rough_electron_barriers_at_the_semiconductors_upper_and_lower_faces_from_the_field_in_its_middle_eV": [0.76, 0.86], "k_mesh": [4, 4, 1], "largest_force_eV_per_angstrom": 0.088, "relaxation_settled": true, "thickest_mixed_layer_angstrom": 1.9, "contact_atoms": 57, "contact_atoms_over_3.6_angstrom_from_the_semiconductors": 31, "structure_from_the_learned_potential": {"lattice_angstrom": [[4.012, 5.692, 0.0], [-8.024, 5.692, 0.0], [1.919, -5.139, 38.516]], "species": ["Nb", "Nb", "Nb", "Nb", "Nb", "Nb", "Nb", "Nb", "Nb", "Nb", "Nb", "Nb", "P", "Rh", "Rh", "Rh", "P", "In", "P", "Nb", "Rh", "In", "In", "P", "P", "Al", "Al", "P", "Al", "In", "In", "In", "P", "P", "P", "Al", "P", "Al", "P", "Al", "P", "In", "In", "In", "P", "P", "P", "Al", "P", "Al", "P", "Al", "P", "In", "In", "In", "P", "P", "P", "Al", "P", "Al", "P", "Al", "P", "In", "In", "In", "P", "P", "P", "Al", "P", "Al", "P", "Al", "P", "P", "P", "P", "In", "In", "In", "Al", "Al", "P", "Al", "P", "P", "P", "P", "In", "P", "Nb", "Nb", "Nb", "Nb", "P", "Rh", "Rh", "Rh", "Rh", "Nb", "Nb", "Nb", "Nb", "Nb", "Nb", "Nb", "Nb", "Nb", "Nb", "Nb", "Nb", "Rh", "Rh", "Rh", "Rh", "Nb", "Nb", "Nb", "Nb", "Nb", "Nb", "Nb", "Nb", "Nb", "Nb", "Nb", "Nb", "Rh", "Rh", "Rh", "Rh"], "cartesian_positions_angstrom": [[-3.423, 6.424, -16.409], [-0.45, 6.345, -16.354], [-4.432, 9.293, -16.308], [0.619, 3.618, -16.287], [0.063, 0.779, -15.517], [-3.989, 3.535, -15.438], [-1.974, 2.138, -15.438], [-6.001, 4.992, -15.192], [-5.374, 7.757, -14.467], [-1.546, 4.853, -14.458], [-2.482, 7.86, -14.366], [1.768, 5.022, -14.227], [-3.858, 5.723, -13.976], [-0.027, 7.011, -13.696], [0.17, 2.976, -13.538], [-3.878, 10.095, -13.08], [-7.2, 6.536, -13.107], [-2.24, 2.697, -12.314], [-0.082, 5.012, -12.271], [-2.326, 6.153, -12.059], [-5.242, 5.79, -12.08], [-1.342, 8.9, -11.921], [-5.612, 8.735, -11.659], [2.05, 7.017, -10.149], [-6.139, 6.923, -9.957], [-4.075, 11.216, -10.474], [0.016, 5.796, -9.965], [-2.022, 7.092, -9.838], [-4.09, 5.639, -9.9], [-1.942, 2.777, -8.082], [-5.984, 8.58, -7.979], [-2.063, 8.689, -7.883], [0.004, 4.401, -8.039], [-4.049, 10.19, -8.153], [-3.953, 4.34, -7.957], [-4.012, 5.692, -6.018], [-2.006, 6.986, -6.018], [-8.024, 5.692, -6.018], [-6.018, 6.986, -6.018], [0.0, 5.692, -6.018], [2.006, 6.986, -6.018], [-2.006, 8.538, -4.012], [2.006, 2.846, -4.012], [-2.006, 2.846, -4.012], [-4.012, 4.398, -4.012], [-4.012, 10.09, -4.012], [0.0, 4.398, -4.012], [-4.012, 5.692, -2.006], [-2.006, 6.986, -2.006], [-8.024, 5.692, -2.006], [-6.018, 6.986, -2.006], [0.0, 5.692, -2.006], [2.006, 6.986, -2.006], [-2.006, 8.538, 0.0], [2.006, 2.846, 0.0], [-2.006, 2.846, 0.0], [-4.012, 4.398, 0.0], [-4.012, 10.09, 0.0], [0.0, 4.398, 0.0], [-4.012, 5.692, 2.006], [-2.006, 6.986, 2.006], [-8.024, 5.692, 2.006], [-6.018, 6.986, 2.006], [0.0, 5.692, 2.006], [2.006, 6.986, 2.006], [-2.006, 8.538, 4.012], [2.006, 2.846, 4.012], [-2.006, 2.846, 4.012], [-4.012, 4.398, 4.012], [-4.012, 10.09, 4.012], [0.0, 4.398, 4.012], [-4.012, 5.692, 6.018], [-2.006, 6.986, 6.018], [-8.024, 5.692, 6.018], [-6.018, 6.986, 6.018], [0.0, 5.692, 6.018], [2.006, 6.986, 6.018], [-3.989, 10.052, 7.949], [-0.004, 4.361, 7.961], [-4.04, 4.417, 8.102], [-2.052, 2.896, 7.969], [-5.988, 8.517, 8.053], [-1.99, 8.482, 8.115], [-3.925, 11.478, 9.833], [-0.079, 5.734, 9.875], [1.965, 6.925, 9.948], [-4.06, 5.684, 10.16], [-5.964, 7.049, 10.095], [-2.051, 7.017, 10.342], [0.178, 3.919, 11.442], [-4.125, 9.867, 11.506], [-2.312, 2.818, 11.939], [-4.378, 4.498, 12.289], [-5.824, 8.306, 12.336], [1.786, 5.572, 12.348], [-1.376, 5.656, 12.567], [-2.607, 8.292, 12.601], [0.071, 1.176, 12.736], [-4.025, 6.34, 13.731], [-4.001, 10.428, 13.803], [-0.029, 3.49, 13.787], [-0.05, 7.533, 13.804], [-2.565, 4.186, 14.604], [-1.531, 9.761, 14.62], [2.445, 6.991, 14.646], [-6.456, 6.945, 14.702], [1.986, 4.122, 15.468], [-0.029, 5.547, 15.525], [-2.054, 6.958, 15.556], [-4.038, 8.383, 15.558], [-7.544, 5.553, 16.56], [-3.518, 2.742, 16.54], [-4.551, 5.5, 16.551], [-0.536, 2.694, 16.527], [-6.043, 7.689, 17.478], [-2.023, 4.847, 17.468], [-2.039, 9.087, 17.467], [1.975, 6.248, 17.46], [-4.556, 9.798, 18.382], [-0.53, 6.966, 18.388], [-3.538, 6.967, 18.422], [0.48, 4.133, 18.381], [-4.032, 4.116, 19.383], [-0.026, 1.276, 19.344], [-6.045, 5.534, 19.355], [-2.027, 2.704, 19.351], [-5.561, 8.381, 20.307], [-1.514, 5.544, 20.313], [-2.527, 8.413, 20.296], [1.449, 5.537, 20.301], [-4.047, 10.503, 21.191], [-0.005, 7.679, 21.249], [-4.046, 6.27, 21.245], [-0.02, 3.423, 21.256]]}, "structure_relaxed_in_r2scan": {"lattice_angstrom": [[4.012, 5.692, 0.0], [-8.024, 5.692, 0.0], [1.915, -5.127, 38.561]], "species": ["Nb", "Nb", "Nb", "Nb", "Nb", "Nb", "Nb", "Nb", "Nb", "Nb", "Nb", "Nb", "P", "Rh", "Rh", "Rh", "P", "In", "P", "Nb", "Rh", "In", "In", "P", "P", "Al", "Al", "P", "Al", "In", "In", "In", "P", "P", "P", "Al", "P", "Al", "P", "Al", "P", "In", "In", "In", "P", "P", "P", "Al", "P", "Al", "P", "Al", "P", "In", "In", "In", "P", "P", "P", "Al", "P", "Al", "P", "Al", "P", "In", "In", "In", "P", "P", "P", "Al", "P", "Al", "P", "Al", "P", "P", "P", "P", "In", "In", "In", "Al", "Al", "P", "Al", "P", "P", "P", "P", "In", "P", "Nb", "Nb", "Nb", "Nb", "P", "Rh", "Rh", "Rh", "Rh", "Nb", "Nb", "Nb", "Nb", "Nb", "Nb", "Nb", "Nb", "Nb", "Nb", "Nb", "Nb", "Rh", "Rh", "Rh", "Rh", "Nb", "Nb", "Nb", "Nb", "Nb", "Nb", "Nb", "Nb", "Nb", "Nb", "Nb", "Nb", "Rh", "Rh", "Rh", "Rh"], "cartesian_positions_angstrom": [[-3.411, 6.397, -16.408], [-0.456, 6.351, -16.373], [-4.432, 9.28, -16.338], [0.624, 3.606, -16.286], [0.068, 0.747, -15.515], [-3.956, 3.537, -15.368], [-1.964, 2.1, -15.446], [-6.025, 4.999, -15.05], [-5.344, 7.731, -14.462], [-1.534, 4.86, -14.47], [-2.509, 7.92, -14.4], [1.802, 4.986, -14.224], [-3.824, 5.747, -13.953], [-0.01, 7.002, -13.72], [0.172, 2.95, -13.572], [-3.878, 10.087, -12.951], [-7.233, 6.518, -13.079], [-2.272, 2.798, -12.306], [-0.028, 5.0, -12.323], [-2.29, 6.06, -12.02], [-5.181, 5.83, -12.061], [-1.35, 8.916, -11.993], [-5.691, 8.741, -11.662], [2.001, 7.023, -10.166], [-6.169, 6.914, -9.964], [-4.102, 11.247, -10.496], [-0.002, 5.766, -9.991], [-2.02, 7.092, -9.855], [-4.096, 5.64, -9.881], [-1.95, 2.768, -8.095], [-5.985, 8.571, -7.99], [-2.073, 8.682, -7.88], [-0.001, 4.394, -8.036], [-4.054, 10.191, -8.148], [-3.963, 4.338, -7.942], [-4.012, 5.692, -6.018], [-2.006, 6.986, -6.018], [-8.024, 5.692, -6.018], [-6.018, 6.986, -6.018], [0.0, 5.692, -6.018], [2.006, 6.986, -6.018], [-2.006, 8.538, -4.012], [2.006, 2.846, -4.012], [-2.006, 2.846, -4.012], [-4.012, 4.398, -4.012], [-4.012, 10.09, -4.012], [0.0, 4.398, -4.012], [-4.012, 5.692, -2.006], [-2.006, 6.986, -2.006], [-8.024, 5.692, -2.006], [-6.018, 6.986, -2.006], [0.0, 5.692, -2.006], [2.006, 6.986, -2.006], [-2.006, 8.538, 0.0], [2.006, 2.846, 0.0], [-2.006, 2.846, 0.0], [-4.012, 4.398, 0.0], [-4.012, 10.09, 0.0], [0.0, 4.398, 0.0], [-4.012, 5.692, 2.006], [-2.006, 6.986, 2.006], [-8.024, 5.692, 2.006], [-6.018, 6.986, 2.006], [0.0, 5.692, 2.006], [2.006, 6.986, 2.006], [-2.006, 8.538, 4.012], [2.006, 2.846, 4.012], [-2.006, 2.846, 4.012], [-4.012, 4.398, 4.012], [-4.012, 10.09, 4.012], [0.0, 4.398, 4.012], [-4.012, 5.692, 6.018], [-2.006, 6.986, 6.018], [-8.024, 5.692, 6.018], [-6.018, 6.986, 6.018], [0.0, 5.692, 6.018], [2.006, 6.986, 6.018], [-3.995, 10.059, 7.962], [0.003, 4.372, 7.964], [-4.052, 4.41, 8.075], [-2.047, 2.917, 7.954], [-5.989, 8.513, 8.058], [-2.004, 8.477, 8.113], [-3.957, 11.476, 9.858], [-0.08, 5.748, 9.871], [1.95, 6.956, 9.912], [-4.081, 5.658, 10.152], [-5.983, 7.027, 10.083], [-2.088, 7.003, 10.318], [0.186, 3.944, 11.43], [-4.109, 9.826, 11.503], [-2.317, 2.831, 11.943], [-4.342, 4.514, 12.311], [-5.835, 8.291, 12.346], [1.873, 5.602, 12.308], [-1.339, 5.651, 12.539], [-2.624, 8.259, 12.611], [0.099, 1.153, 12.734], [-4.038, 6.369, 13.736], [-3.986, 10.41, 13.818], [-0.029, 3.493, 13.77], [-0.015, 7.545, 13.81], [-2.556, 4.212, 14.577], [-1.512, 9.745, 14.611], [2.445, 6.993, 14.615], [-6.435, 6.951, 14.687], [1.998, 4.134, 15.5], [-0.036, 5.539, 15.552], [-2.039, 6.957, 15.554], [-4.022, 8.395, 15.617], [-7.539, 5.556, 16.556], [-3.511, 2.736, 16.549], [-4.532, 5.499, 16.566], [-0.523, 2.699, 16.512], [-6.045, 7.674, 17.5], [-2.014, 4.821, 17.482], [-2.034, 9.101, 17.482], [1.996, 6.278, 17.487], [-4.553, 9.802, 18.419], [-0.542, 6.968, 18.388], [-3.526, 6.958, 18.438], [0.511, 4.141, 18.411], [-4.026, 4.108, 19.424], [-0.012, 1.277, 19.371], [-6.035, 5.529, 19.371], [-2.002, 2.705, 19.376], [-5.536, 8.402, 20.352], [-1.492, 5.563, 20.339], [-2.528, 8.393, 20.344], [1.442, 5.527, 20.36], [-4.032, 10.508, 21.242], [0.009, 7.692, 21.278], [-4.057, 6.254, 21.276], [-0.015, 3.415, 21.311]]}}], "notes_on_the_results": {"notes": ["in cell 1 the two interfaces together are rich in the semiconductor's anions, as the search could choose among a face's endings and add atoms; a real contact with fewer to draw on could have another barrier", "in its cell the two crystals have mixed, so the interface isn't abrupt: the barrier there is that of the mixed layer found, and not of the contact's own crystal and face, and the interface energy includes the heat of that reaction, as far as this thin cell and short search let it go", "the search could add or remove atoms at the chemical potentials given, as if from a reservoir, and the interface energy includes what that gained; had the two crystals been their only source, with pure elements left over or the alloy's proportions shifted, the same cells would give 0.66 J/m², or less if those elements reacted in turn"]}, "run_times": ["structure search with the learned potential PET-MAD (134 atoms): 919 s on 16 vCPUs (AMD EPYC).", "r²SCAN relaxation in our DFT code (134 atoms): 290 s on 16 vCPUs (AMD EPYC).", "r²SCAN single point in our DFT code (134 atoms): 1,213 s on 16 vCPUs (AMD EPYC)."]}